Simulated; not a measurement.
{"formula": "C15H11CrNO3", "space_group": "P-1", "property": "band gap", "method": {"name": "HSE06, without phonons or spin–orbit coupling, but for the values that name the coupling", "program": "dft", "known_error": ""}, "notes": ["HSE06's band edges were sought on its k-mesh, at points where the ground state's bands lie at or near their edges, and where its own levels pointed to a narrower gap. So a place that symmetry doesn't fix is usually taken from those bands, and is only rough.", "Coordinates of k are in the reciprocal axes of the conventional cell."], "values": {"band_gap_eV": 3.82, "gap_type": "indirect", "valence_top_at": "zone-boundary point k = (0.5, 0, 0)", "conduction_bottom_at": "near k = (0.31, 0.21, 0.33)", "least_direct_gap_eV": 3.85, "least_direct_gap_at": "near k = (0.33, 0.13, 0.23)", "band_gap_with_spin_orbit_eV": 3.82}, "structure": {"cell": {"a": 8.361, "b": 8.712, "c": 9.027, "alpha": 96.9, "beta": 108.49, "gamma": 91.23}, "sites": [["N", "2i", 0.1534, 0.3235, 0.1308], ["H", "2i", 0.0604, 0.2781, 0.5543], ["H", "2i", 0.1169, 0.9748, 0.1431], ["H", "2i", 0.1164, 0.8539, 0.8823], ["H", "2i", 0.1114, 0.3699, 0.0293], ["H", "2i", 0.1432, 0.7575, 0.3025], ["H", "2i", 0.1148, 0.3732, 0.2194], ["H", "2i", 0.2981, 0.108, 0.5831], ["H", "2i", 0.3331, 0.2735, 0.9363], ["H", "2i", 0.3433, 0.2695, 0.4158], ["H", "2i", 0.3886, 0.8613, 0.5265], ["H", "2i", 0.3988, 0.8538, 1.0055], ["Cr", "2i", 0.4086, 0.6238, 0.7399], ["C", "2i", 0.0261, 0.9556, 0.2031], ["C", "2i", 0.0421, 0.8352, 0.2941], ["C", "2i", 0.0732, 0.1855, 0.6266], ["C", "2i", 0.1068, 0.9481, 0.8123], ["C", "2i", 0.2059, 0.089, 0.6416], ["C", "2i", 0.2258, 0.9705, 0.7365], ["C", "2i", 0.2549, 0.5509, 0.5522], ["C", "2i", 0.2577, 0.5586, 0.8274], ["C", "2i", 0.308, 0.2674, 0.1672], ["C", "2i", 0.3768, 0.8799, 0.764], ["C", "2i", 0.3911, 0.2411, 0.0525], ["C", "2i", 0.396, 0.2368, 0.3224], ["C", "2i", 0.4517, 0.8381, 0.6458], ["C", "2i", 0.4559, 0.8319, 0.9134], ["C", "2i", 0.4949, 0.5621, 0.254], ["O", "2i", 0.1561, 0.5218, 0.8821], ["O", "2i", 0.1517, 0.5011, 0.4338], ["O", "2i", 0.4315, 0.6797, 0.2506]], "relaxed_in": "r²SCAN+rVV10", "starting_structure": "a measured one from the Crystallography Open Database"}, "ground_state": {"method": "r²SCAN+rVV10", "program": "dft", "energy_above_hull_meV_per_atom": 268, "band_gap_eV": 3.02, "magnetic_order": "none"}, "notes_on_the_results": {"notes": ["At their nearest, the two edges' k-points lie 0.30 Å⁻¹ apart.", "Spin–orbit coupling doesn't change the gap in r²SCAN on this structure, and so is taken not to change HSE06's."]}, "run_times": {"this_property": ["HSE06 single point with band energies (62 atoms, 12 k-points, bands at 8 k-points): 21 s on 32 vCPUs (AMD EPYC).", "r²SCAN single point, 2 runs (62 atoms): 5 s (18 k-points) and 13 s (75 k-points) on 16 vCPUs (AMD EPYC).", "r²SCAN single point with band energies, 3 runs (62 atoms, 18 k-points): from 6 s (bands at 15 k-points) to 16 s (bands at 78 k-points) on 16 vCPUs (AMD EPYC), summing to 32 s.", "r²SCAN+SOC single point with band energies (62 atoms, 18 k-points, with a search for the band edges over many further k-points): 26 s on 16 vCPUs (AMD EPYC).", "Together these used 31 vCPU-minutes.", "Of these, the runs added for a study of the band edges with spin–orbit coupling (methods run: r²SCAN, r²SCAN+SOC) used 20 vCPU-minutes.", "A calculation may also rest on runs that weren't added for it."]}}